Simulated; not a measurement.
{"material": "Ruddlesden–Popper Ba₄Ti₃O₁₀, stress-free", "wanted": "its permittivity, soft modes and gap, as a capacitor's dielectric", "series": ["Ruddlesden–Popper A₄Ti₃O₁₀, stress-free: A changes", "Ruddlesden–Popper Baₙ₊₁TiₙO₃ₙ₊₁, stress-free: n changes", "Ruddlesden–Popper Ba₄M₃O₁₀, stress-free: M changes"], "method": "Plane-wave PAW DFT in VASP 6.6.1 (a patched build, r10), at 0 K and without spin, in a neutral periodic cell, Ba₈Ti₆O₂₀. It has a cutoff of 600 eV, mostly the GW potentials, a correction for Pulay stress, and 16 k-points, moved a quarter of a step off Γ. The learned potential PET-MAD searched for distortions from 34 shaken starts, and PBEsol relaxed its lowest 3 minima and went on from the lowest. Each functional relaxed the atoms and the lattice itself, and went on downhill wherever a vibration at Γ was unstable, alone or with a strain, whose stiffness was taken from the learned potential. So only distortions with this cell's period were tried. Force constants are by central differences: along all 99 directions in PBEsol, and along the soft and polar ones (13 in r²SCAN+rVV10 and 14 in the LDA) in the others, with PBEsol's between the rest. Optical permittivities and Born charges are by perturbation theory, which VASP doesn't have for meta-GGAs. So each permittivity that is labelled r²SCAN+rVV10 has that functional's structure and forces, but PBEsol's optical part and Born charges on that structure. For fields of 1 MV/cm, the atoms are relaxed at fixed strain under the field's forces on their zero-field Born charges, with the symmetry that the field leaves. Gaps are on a finer mesh through Γ. A hybrid's is for the r²SCAN+rVV10 structure, as PBEsol's gap there plus the hybrid's change from it on a coarse mesh. The dielectric-dependent hybrid is PBE0 with its share of exact exchange set to 1 over PBEsol's mean optical permittivity there.", "definitions": "Permittivities are relative and at fixed strain, for one domain with classical ions at 0 K, and have no part from moving walls, hopping defects or carriers. a, b and c are the conventional axes of the ideal Ruddlesden–Popper structure, as this cell deforms them. Where it shears them, values along a, b and c are along the three perpendicular directions that lie nearest to them. A mean is a third of the trace. A numerical range is for every force constant being 0.1 eV/Å² stiffer or softer, and a permittivity is given as over a value where a direction that carries a dipole is too flat to resolve. The permittivity between two fields is the change in electric displacement over the change in field, each applied to the relaxed cell. An axis's soft mode is the lowest transverse vibration that gives at least a tenth of the ions' permittivity along it, or else the one that gives most. Where several give about a tenth, a slight change in the forces can change which that is. A negative frequency is an imaginary one. A polar distortion is one that allows a polarisation which the ions on their ideal sites wouldn't, and may be only a dopant's off-centring. Shifts are from the nearest ideal sites, less the anions' mean shift. Their polarisation has no part from the electrons, and includes that of the atoms that move around a dopant or vacancy, which isn't ferroelectricity. Space groups hold within 0.012 Å, and coordinations are Hoppe's effective ones. A cell's framework is the bonds of the cations on Ti's sites, up to 1.3 times each one's mean length. The cell counts as its phase while it keeps most of the ideal framework's bonds, gains few others, and keeps roughly its shape, so it may be tilted, distorted, or rebuilt around a dopant.", "known_errors": ["Against measurements, where the first method is judged by marks that were set beforehand. In these checks alone, a cell with any polar distortion counts as having a 1/ε of 0, since none of the measured crystals is ferroelectric.", "1/ε of titanates and KTaO₃ at room temperature, in r²SCAN+rVV10, PBEsol and the LDA: 5 values are off by a mean 46%, 61% and 32%, or with signs −43%, −61% and −12% (mark 20%). That misses. Scored again afterwards, with each polar cell's own permittivity: 5 values are off by a mean 36%, 42% and 32%, or with signs −33%, −41% and −12%.", "1/ε of rutile, titanates and BaZrO₃ under 50 K, in r²SCAN+rVV10, PBEsol and the LDA: 6 values are off by a mean 32%, 49% and 31%, or with signs −27%, −49% and −2.7% (mark 20%). That misses.", "1/ε between undoped oxides or their axes, in r²SCAN+rVV10, PBEsol and the LDA: 20 changes are off by 23%, 24% and 26% of their mean size (mark 50%); the sign is right in 20, 20 and 20 of 20 (mark 80%). That passes. Scored again afterwards, with each polar cell's own permittivity: 20 changes are off by 24%, 26% and 26% of their mean size; the sign is right in 20, 19 and 20 of 20.", "Whether a crystal, alloy or strained film is ferroelectric when cold, in r²SCAN+rVV10, PBEsol and the LDA: it's right in 17, 15 and 17 of 19 (mark 80%). That passes.", "SrTiO₃'s permittivity between ±1 MV/cm at room temperature, from a fit that is probably extrapolated, and which of two directions in rutile a field lowers more, in r²SCAN+rVV10, PBEsol and the LDA: 1 value is off by 39%, 54% and 17%, or with signs 39%, 54% and 17% (mark 30%); the sign is right in 1, 1 and 1 of 1 (mark 100%). That misses.", "Undoped oxides' soft modes at room temperature, in r²SCAN+rVV10, PBEsol and the LDA: 11 values are off by a mean 17%, 27% and 15%, or with signs −14%, −27% and −9% (mark 15%). That misses.", "Undoped oxides' lattice constants at room temperature, in r²SCAN+rVV10, PBEsol and the LDA: 12 values are off by a mean 0.2%, 0.3% and 1.2%, or with signs −0.2%, −0.3% and −1.2% (mark 0.5%). That passes.", "Undoped oxides' optical permittivity, which for the first method is PBEsol's on its structure, in r²SCAN+rVV10, PBEsol and the LDA: 7 values are off by a mean 15%, 16% and 15%, or with signs 15%, 16% and 15% (mark 10%). That misses.", "Undoped oxides' gaps, mostly optical ones, in HSE06, the dielectric-dependent hybrid, r²SCAN+rVV10, PBEsol and the LDA: 18 values are off by a mean 8%, 6%, 29%, 42% and 40%, or with signs −2.6%, 3.0%, −29%, −42% and −40% (mark 10%); 11 changes are off by 38%, 20%, 38%, 48% and 43% of their mean size (mark 50%); the sign is right in 10, 11, 10, 9 and 10 of 11 (mark 80%). That passes.", "A ferroelectric cell's permittivity is that of one frozen domain. So a dopant or strain that makes it more polar can lower it here, and yet raise it at room temperature, by bringing the Curie point nearer. No such permittivity has a check against measurements.", "A finer k-mesh moved a soft mode's force constant by up to 0.1 eV/Å² in rutile, anatase and SrTiO₃, which is about 3% of a permittivity of 100, and 30% of one of 1,000. Equivalent axes can differ by as much. Four cases were repeated whole on finer meshes, which moved their gaps by under 1%.", "In the first 63 repeats in Quantum ESPRESSO, with other potentials, PBEsol's 1/ε differed by a median 3%. Soft crystals differed more: KTaO₃'s permittivity was about 330 here and 2,500 there, and BaO's 109 and 75.", "The learned potential slightly favours polar forms. Of the first 135 cells that were searched again from another seed, two ended lower, by 1 and 4 meV per formula unit. "], "doubts": ["Some of these results are doubtful; see the notes after them."], "static_permittivity_along_a_b_c": {"r²SCAN+rVV10": [48.8, 48.8, 37.9], "PBEsol": [58.8, 58.8, 39.1], "LDA": [128, 128, 37.1]}, "mean_static_permittivity": {"r²SCAN+rVV10": 45.2, "PBEsol": 52.2, "LDA": 97.5}, "principal_static_permittivities": {"r²SCAN+rVV10": [37.5, 37.9, 60.0], "PBEsol": [39.1, 45.8, 71.7], "LDA": [37.1, 99.5, 156]}, "optical_permittivity_along_a_b_c": {"PBEsol on the r²SCAN+rVV10 structure": [5.58, 5.58, 5.63], "PBEsol": [5.64, 5.64, 5.65], "LDA": [5.87, 5.87, 5.75]}, "along b (the most polarisable axis in PBEsol)": {"static_permittivity's_numerical_range": {"r²SCAN+rVV10": [47.7, 49.9], "PBEsol": [57.2, 60.4], "LDA": [121, 135]}, "permittivity_between_fields_of_±1_MV_per_cm": {"r²SCAN+rVV10": 243, "PBEsol": 241, "LDA": 203}, "polarisation_gained_in_each_field_uC_per_cm2": {"r²SCAN+rVV10": [39.28, 3.62], "PBEsol": [38.33, 4.21], "LDA": [29.16, 6.55]}, "energy_stored_in_each_field_J_per_cm3": {"r²SCAN+rVV10": [2.95, 1.72], "PBEsol": [3.16, 1.98], "LDA": [3.17, 2.79]}}, "soft_mode_along_a_b_c_per_cm": {"r²SCAN+rVV10": [169, 169, 119], "PBEsol": [155, 155, 116], "LDA": [118, 118, 122]}, "its_share_of_the_ions'_permittivity": {"r²SCAN+rVV10": [0.3, 0.3, 0.17], "PBEsol": [0.38, 0.38, 0.16], "LDA": [0.59, 0.59, 0.14]}, "the_cell's_lowest_and_highest_optical_vibration_per_cm": {"PBEsol": [63, 755]}, "gap_eV": {"r²SCAN+rVV10": 2.62, "PBEsol": 2.19, "LDA": 1.98, "HSE06": 3.75, "dielectric-dependent hybrid": 3.84}, "dielectric-dependent_hybrid's_share_of_exact_exchange": 0.179, "space_group": {"r²SCAN+rVV10": "Fmm2, with a polar distortion", "PBEsol": "Fmm2, with a polar distortion", "LDA": "Fmm2, with a polar distortion"}, "a_b_c_A": {"r²SCAN+rVV10": [4.015, 4.015, 29.118], "PBEsol": [3.999, 3.999, 29.002], "LDA": [3.95, 3.95, 28.808]}, "angles_deg": {"r²SCAN+rVV10": [90.0, 90.0, 89.9], "PBEsol": [90.0, 90.0, 89.9], "LDA": [90.0, 90.0, 90.0]}, "volume_per_formula_unit_A3": {"r²SCAN+rVV10": 234.68, "PBEsol": 231.85, "LDA": 224.77}, "mean_polar_shift_of_Ti_along_a_b_c_A": {"r²SCAN+rVV10": [-0.101, -0.101, 0.0], "PBEsol": [-0.094, -0.094, 0.0], "LDA": [-0.058, -0.058, 0.0]}, "polarisation_of_the_ions'_shifts_by_formal_charges_uC_per_cm2": {"r²SCAN+rVV10": 15.8, "PBEsol": 15.1, "LDA": 9.5}, "mean_angle_at_the_anions_that_join_octahedra_deg": {"r²SCAN+rVV10": 174.2, "PBEsol": 174.5, "LDA": 176.4}, "what_explains_them_in_r²SCAN+rVV10": {"by_element": {"Ba": {"mean_bond_A": 2.808, "shortest_bond_A": 2.732, "coordination": 10.4, "largest_shift_A": 0.09, "mean_PBEsol_born_charge_along_a_b_c_e": [2.75, 2.75, 2.83]}, "Ti": {"mean_bond_A": 1.967, "shortest_bond_A": 1.872, "coordination": 5.5, "largest_shift_A": 0.15, "mean_PBEsol_born_charge_along_a_b_c_e": [6.17, 6.17, 5.89]}, "O": {"largest_shift_A": 0.11, "mean_PBEsol_born_charge_along_a_b_c_e": [-2.95, -2.95, -2.9]}}, "framework's_bonds": {"ideal": 36, "lost": 0, "new": 0}, "valence_edge": {"over_the_mean_potential_at_the_oxygen_cores_eV": 121.96, "elements'_shares": {"O": 0.98}}, "conduction_edge": {"over_the_mean_potential_at_the_oxygen_cores_eV": 124.58, "elements'_shares": {"Ti": 0.9, "O": 0.09}}}, "r²SCAN+rVV10_structure": {"cell_A": [[4.02, 4.02, 0.0], [4.01, -4.01, 0.0], [-2.01, -2.01, -14.559]], "fractional_positions": {"Ba": "0.1969 0.5000 0.4036; 0.0615 0.5000 0.1355; 0.6969 0.0000 0.4036; 0.2933 0.0000 0.5964; 0.5615 0.0000 0.1355; 0.4260 0.0000 0.8645; 0.7933 0.5000 0.5964; 0.9260 0.5000 0.8645", "Ti": "0.3458 0.5000 0.7252; 0.1206 0.0000 0.2748; 0.8458 0.0000 0.7252; 0.9805 0.0000 0.0000; 0.6206 0.5000 0.2748; 0.4805 0.5000 0.0000", "O": "0.1206 0.2541 0.7261; 0.1206 0.7459 0.7261; 0.3021 0.5000 0.5925; 0.4387 0.5000 0.8638; 0.3946 0.2541 0.2739; 0.6206 0.2459 0.7261; 0.2096 0.0000 0.4075; 0.8021 0.0000 0.5925; 0.0749 0.0000 0.1362; 0.9387 0.0000 0.8638; 0.2599 0.2548 0.0000; 0.3946 0.7459 0.2739; 0.6206 0.7541 0.7261; 0.2599 0.7452 0.0000; 0.8946 0.7541 0.2739; 0.8946 0.2459 0.2739; 0.7096 0.5000 0.4075; 0.5749 0.5000 0.1362; 0.7599 0.7548 0.0000; 0.7599 0.2452 0.0000"}}, "notes_on_the_results": {"doubts": ["The functionals differ more than twofold on the static permittivity along b (the most polarisable axis in PBEsol).", "In r²SCAN+rVV10, PBEsol and the LDA a field of 1 MV/cm seems to switch the cell to another polarisation or form, which may even lie slightly lower, so the permittivity between the fields includes that jump, and may not be reversible.", "In r²SCAN+rVV10, PBEsol and the LDA the cell is polar, so its permittivity may be a frozen ferroelectric's, and far from that at room temperature."]}, "run_times": ["a search with the learned potential PET-MAD, 3 runs (16 to 34 atoms): 40 to 143 s each on 16 vCPUs (AMD EPYC).", "PBEsol relaxation in VASP, 5 runs (34 atoms): 469 to 1,261 s each on 32 vCPUs (AMD EPYC, Intel Xeon).", "PBEsol forces on displaced atoms in VASP, 4 runs (34 atoms): 1,616 to 2,068 s each on 32 vCPUs (AMD EPYC).", "r²SCAN+rVV10 relaxation in VASP (34 atoms): 1,880 s on 32 vCPUs (AMD EPYC).", "PBEsol permittivity and Born charges by perturbation theory in VASP, 2 runs (34 atoms): 1,608 to 1,864 s each on 32 vCPUs (AMD EPYC).", "r²SCAN+rVV10 forces on displaced atoms in VASP, 3 runs (34 atoms): 1,026 to 1,718 s each on 32 vCPUs (AMD EPYC).", "r²SCAN+rVV10 relaxation under constant forces in VASP, 9 runs (34 atoms): 1,118 to 3,632 s each on 32 vCPUs (AMD EPYC, Intel Xeon).", "r²SCAN+rVV10 levels on a fine mesh in VASP (34 atoms): 476 s on 32 vCPUs (AMD EPYC).", "PBEsol relaxation under constant forces in VASP, 3 runs (34 atoms): 495 to 1,225 s each on 32 vCPUs (AMD EPYC, Intel Xeon).", "PBEsol levels on a fine mesh in VASP, 2 runs (34 atoms): 262 to 309 s each on 32 vCPUs (AMD EPYC, Intel Xeon).", "LDA relaxation in VASP (34 atoms): 762 s on 32 vCPUs (AMD EPYC).", "LDA forces on displaced atoms in VASP, 2 runs (34 atoms): 330 to 1,612 s each on 32 vCPUs (AMD EPYC).", "LDA permittivity and Born charges by perturbation theory in VASP (34 atoms): 2,071 s on 32 vCPUs (AMD EPYC).", "LDA relaxation under constant forces in VASP, 2 runs (34 atoms): 762 to 1,200 s each on 32 vCPUs (AMD EPYC).", "LDA levels on a fine mesh in VASP (34 atoms): 273 s on 32 vCPUs (AMD EPYC).", "HSE06 single point in VASP, 3 runs (16 to 34 atoms): 410 to 1,433 s each on 32 vCPUs (AMD EPYC, Intel Xeon).", "dielectric-dependent hybrid single point in VASP (34 atoms): 1,223 s on 32 vCPUs (AMD EPYC).", "PBEsol relaxation in VASP, 6 runs (16 to 20 atoms): 166 to 265 s each on 16 vCPUs (AMD EPYC, Intel Xeon).", "PBEsol forces on displaced atoms in VASP, 3 runs (16 to 20 atoms): 486 to 845 s each on 16 vCPUs (AMD EPYC).", "r²SCAN+rVV10 relaxation in VASP, 2 runs (16 to 20 atoms): 628 to 1,218 s each on 16 vCPUs (AMD EPYC).", "PBEsol permittivity and Born charges by perturbation theory in VASP, 2 runs (16 to 20 atoms): 1,070 to 1,120 s each on 16 vCPUs (AMD EPYC, Intel Xeon).", "r²SCAN+rVV10 forces on displaced atoms in VASP, 4 runs (16 to 20 atoms): 663 to 1,448 s each on 16 vCPUs (AMD EPYC).", "LDA relaxation in VASP, 2 runs (16 to 20 atoms): 174 to 287 s each on 16 vCPUs (AMD EPYC, Intel Xeon).", "LDA forces on displaced atoms in VASP, 2 runs (16 to 20 atoms): 439 to 547 s each on 16 vCPUs (AMD EPYC).", "PBEsol levels on a fine mesh in VASP, 2 runs (16 to 20 atoms): 188 to 291 s each on 16 vCPUs (AMD EPYC)."]}